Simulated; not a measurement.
{"formula": "TlNpTiO6", "space_group": "P312", "property": "effective masses", "method": {"name": "r²SCAN without spin–orbit coupling or phonons, as the bare bands' conductivity masses, averaged over each edge's carriers at 300 K", "program": "The DFT code and BoltzTraP2 26.3.1"}, "notes": ["A carrier's mass is the harmonic mean over directions.", "The distance to the next band is the least at one k-point, among the states within 0.1 eV of the edge.", "A density-of-states mass gives the effective density of states at 300 K, and can lie under the conductivity mass where a band isn't parabolic.", "Values are capped at 50 mₑ. A heavier mass is only rough, and the interpolation's noise can make it far too light.", "In reality an actinide's 5f bands are much changed by spin–orbit coupling and by correlation, which are left out, so the figures for any edge that is made of them are only a rough guide.", "Coordinates of k are in the reciprocal axes of the conventional cell.", "The remaining notes are on the crystal's structure and ground state.", "The ground state's two gaps alone don't show whether spin–orbit coupling has inverted the bands.", "Where empty 5f levels set the gap, that in r²SCAN can be far narrower than a hybrid functional's, and we haven't tested it against measurement.", "With spin–orbit coupling a gap in r²SCAN is usually too narrow, unless the bands are inverted, so it needn't be nearer the real one than the gap without."], "caution": "Some of these results are doubtful; see the notes after them.", "structure": {"cell": {"a": 5.394, "c": 5.994}, "sites": [["Tl", "1a", 0, 0, 0], ["Np", "1d", "1/3", "2/3", 0.5], ["Ti", "1f", "2/3", "1/3", 0.5], ["O", "6l", 0.3902, 0.0062, 0.3206]], "relaxed_in": "r²SCAN", "starting_structure": "a calculated one from the Alexandria database"}, "values": {"electron_mass_mₑ": "over 50", "electron_masses_by_direction_mₑ": {"in the ab plane": "over 50", "along c": 42}, "electron_density_of_states_mass_mₑ": 19, "effective_density_of_conduction_states_at_300_K_per_cm3": 2.1e+21, "conduction_bottom_at": "Γ", "distance_to_the_next_conduction_band_eV": 0.63, "hole_mass_mₑ": 3.2, "hole_masses_by_direction_mₑ": {"in the ab plane": 10, "along c": 1.4}, "hole_density_of_states_mass_mₑ": 7.1, "effective_density_of_valence_states_at_300_K_per_cm3": 4.8e+20, "valence_top_at": "near k = (0.34, 0.33, 0.49)", "distance_to_the_next_valence_band_eV": 0.53}, "ground_state": {"method": "r²SCAN", "program": "dft", "energy_above_hull_meV_per_atom": 112, "magnetic_order": "none"}, "notes_on_the_results": {"notes": ["Electrons, whose edge lies at Γ: 63 mₑ in the ab plane and 41.8 along c, with a harmonic mean of 54. Their density-of-states mass, with all bands and valleys, is 18.9 mₑ. At the edge's own wavevector, the next band lies 0.83 eV higher. Among the states within 0.1 eV of the edge, that vertical distance falls to about 0.63 eV.", "HSE06 puts the valence top at A, so the holes' masses may differ from these.", "With spin–orbit coupling the conduction bottom is at a point near k = (0, 0, 0.21), so the electrons' masses may differ from these.", "The gap of these bands, 1.06 eV, is well under HSE06's with spin–orbit coupling, 1.99, so their edges may be other states than the real ones, or have other shapes."], "on_the_method": {"known_error": "We have no test on bands as narrow as its electrons' and holes', whose masses depend strongly on the functional, and whose real carriers often hop as small polarons."}}, "run_times": {"this_property": ["r²SCAN single point with band energies, 3 runs (9 atoms, 81 k-points): from 12 s (bands at 1 k-point) to 56 s (bands at 139 k-points) on 4 vCPUs (Intel Xeon), summing to 89 s.", "r²SCAN single point with band energies, 3 runs (9 atoms, 81 k-points): from 21 s to 24 s (both of those: bands at 320 k-points) on 16 vCPUs (Intel Xeon), summing to 68 s.", "BoltzTraP2, band interpolation and Boltzmann transport (9 atoms, 2 bands, 406 irreducible k-points): 5 s on 4 vCPUs (Intel Xeon).", "Together these used 24 vCPU-minutes."]}}